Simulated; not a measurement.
{"formula": "ZnF2", "space_group": "Pa-3", "property": "relaxed structure and formation energy", "method": {"name": "r²SCAN", "program": "dft", "known_error": "On oxides and halides in our tests, it missed measured formation enthalpies by 0.07 eV per atom and volumes by 1% on average. Its competing phases and elements may have used any of our builds. Put on one zero, their energies agreed within 0.13 meV per atom in nine of ten, but about one magnetic run in fifty ended in another state."}, "notes": ["A learned potential took the relaxation's first steps, and DFT finished it. No distortion of lower symmetry was looked for, except any that an order of spins or orbitals brings, so the crystal may be unstable against one.", "The hull is built from a list of measured and predicted phases of these elements, in the same method. Most of those were relaxed by a learned potential and then loosely by DFT, which in a few left the potential's cell as it was.", "The formation energy is relative to hcp Zn and F₂ molecules.", "The gap of a halide in r²SCAN is typically 25 to 35% too narrow, by our tests."], "structure": {"cell": {"a": 5.016}, "sites": [["Zn", "4a", 0, 0, 0], ["F", "8c", 0.3419, 0.3419, 0.3419]], "relaxed_in": "r²SCAN", "before_relaxation": {"source": "a calculated one from the Alexandria database", "space_group": "Pa-3", "cell": {"a": 5.114}, "sites": [["Zn", "4a", 0, 0, 0], ["F", "8c", 0.3412, 0.3412, 0.3412]]}}, "values": {"formation_energy_eV_per_atom": -2.558, "energy_above_hull_meV_per_atom": 33, "cohesive_energy_eV_per_atom": 3.63, "band_gap_eV": 4.31, "gap_is_direct": true, "least_direct_gap_eV": 4.31, "density_g_per_cm3": 5.44, "volume_Å3_per_atom": 10.52, "magnetic_order": "none", "dimensions_of_bonding": 3, "is_polar": false, "nearest_neighbours_Å": {"Zn–F": 2.05}, "neighbours": {"Zn": "6 F at 2.05 Å [ZnF₆ octahedron, angles 81 to 99°]", "F": "3 Zn at 2.05 Å"}, "shortest_distances_of_other_pairs_Å": {"Zn–Zn": 3.55}, "lowest_mixture_of_other_formulas": [{"formula": "F2", "space_group": "C2/c", "share_of_atoms": 0.667, "formation_energy_eV_per_atom": -0.048, "structure_is_from": "the Materials Project"}, {"formula": "Zn", "share_of_atoms": 0.333}], "energy_above_that_mixture_meV_per_atom": -2526}, "measured": ["Measured on ZnF2 (P42/mnm): band gap 7.0 eV.", "Measured on ZnF2 (P42/mnm): cohesive energy 3.63 eV per atom (heats of formation).", "Measured on ZnF2 (rutile, P42/mnm): density 4.95 g/cm³ (296 K, X-ray density).", "Measured on ZnF2 (tetragonal, P42/mnm): density 4.9 g/cm³.", "Measured on ZnF2 (TiO2 type): formation enthalpy -764 kJ/mol, or -2.64 eV/atom.", "Measured on ZnF2 (P42/mnm): formation enthalpy -764 kJ/mol (298 K, thermochemical tables).", "Measured on ZnF2 (P42/mnm): formation enthalpy -764.4 kJ/mol (298 K, fluorine bomb calorimetry).", "Measured on ZnF2 (P42/mnm): volume 11.56 Å³/atom (293 K, diffraction).", "Measured on ZnF2 (P42/mnm): volume 11.55 Å³/atom (diffraction)."], "notes_on_the_results": {"notes": ["Through its 6 F, Zn shares corners with 12 Zn (Zn–F–Zn 120°).", "The crystal lies 33 meV per atom above another structure of this formula, a measured one (COD 2103615) in space group P4_2/mnm. That structure has a formation energy of −2.591 eV per atom and 11.5 Å³ per atom, and is listed with 6 atoms in its primitive cell. On its own mesh of k-points, that structure's gap is 4.3 eV in r²SCAN.", "No moments survive from a start with parallel spins.", "The band gap is direct, at Γ."]}, "run_times": {"relaxation_and_ground_state": ["The learned potential PET-MAD, first guess at the structure, which DFT may not use (12 atoms): 13 s on 4 vCPUs (AMD EPYC).", "r²SCAN single point, 2 runs (12 atoms): 7 s (5×5×5 k-mesh, spin-polarised) and 8 s (432 k-points) on 4 vCPUs (AMD EPYC).", "r²SCAN relaxation (12 atoms, 5×5×5 k-mesh, 5 steps): 8 s on 4 vCPUs (AMD EPYC).", "r²SCAN single point with band energies, 2 runs (12 atoms, 5×5×5 k-mesh): 5 s (bands at 2 k-points) and 8 s (bands at 35 k-points) on 4 vCPUs (AMD EPYC).", "Together these used 3.3 vCPU-minutes."]}}